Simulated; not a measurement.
{"formula": "MgTiNi2Sb2", "space_group": "I-42d", "property": "piezoelectric response", "method": {"name": "r²SCAN, from the Berry phases and stresses of strained cells, the Born charges and the vibrations at Γ, at 0 K", "program": "dft", "known_error": "In our tests of r²SCAN on three crystals like wurtzite, d₃₃ was 2 to 20% from the measured one, and a soft crystal's coefficients, or those whose electrons' and atoms' parts largely cancel, can be much further off."}, "notes": ["The coefficients are the independent ones of one domain, in Voigt's notation, with x along a and y in the plane of a and b. e is for a held strain, and d for a free crystal. Both change sign in the inverted crystal.", "The values leave out spin–orbit coupling."], "caution": "The crystal's structure or ground state is in some doubt; see the notes after the results.", "values": {"largest_longitudinal_e_C_per_m2": 0.18, "largest_longitudinal_d_pC_per_N": 1.2, "largest_shear_d_pC_per_N": 2.2, "size_of_hydrostatic_d_pC_per_N": 0.0, "largest_longitudinal_g_mV_m_per_N": 5.4, "largest_thickness_coupling_k2_percent": 0.1, "largest_shear_thickness_coupling_k2_percent": 0.2, "largest_clamped_film_e31f_C_per_m2": 0.17, "largest_harvesting_figure_GPa": 0.13, "e_C_per_m2": {"e14": -0.16, "e36": -0.14}, "d_pC_per_N": {"d14": -2.2, "d36": -2.0}, "elastic_constants_GPa": {"C11": 211, "C12": 70.1, "C13": 67.1, "C33": 214, "C44": 74.0, "C66": 71.2}}, "structure": {"cell": {"a": 5.952, "c": 11.931}, "sites": [["Mg", "4a", 0, 0, 0], ["Ti", "4b", 0, 0, 0.5], ["Ni", "8d", 0.2689, 0.25, 0.125], ["Sb", "8c", 0, 0, 0.2468]], "relaxed_in": "r²SCAN", "starting_structure": "a calculated one from the Open Quantum Materials Database"}, "ground_state": {"method": "r²SCAN", "program": "dft", "energy_above_hull_meV_per_atom": 0, "magnetic_order": "none"}, "notes_on_the_results": {"notes": ["The longitudinal e is largest in size along (x, y, z) = (0.58, 0.58, 0.58), at −0.18 C/m². Of that, −0.06 comes from the electrons with the atoms held, and −0.12 from the atoms' shifts, to which the vibration at 222 cm⁻¹ (45% Ni, 35% Sb and 12% Mg, by kinetic energy) gives −0.16.", "A plate's most nearly longitudinal thickness vibration has a coupling k² of up to 0.1%, with the plate's normal along (x, y, z) = (0.58, 0.58, 0.57). Along it, the static permittivity with the cell held is 25.8, and the stiffness against stretching is 213 GPa. A shear thickness vibration's k² is up to 0.2%, with the normal along the lattice's [110]. Its motion is along (x, y, z) = (0.00, 0.00, 1.00), with an e of 0.16 C/m² in size and a stiffness at zero field of 74.0 GPa. The static permittivity along that normal is 25.7.", "In a film that its substrate holds in the plane, the transverse coefficient e₃₁,f, which is the charge on its faces for a stretch in the plane, is up to 0.17 C/m² in size, with the film's normal along (x, y, z) = (0.39, 0.84, 0.39). With that normal, e₃₁,f is +0.17 C/m² for a stretch along (x, y, z) = (−0.70, −0.01, 0.72), against +0.02 for one across that. Of the +0.17, +0.06 comes from the electrons with the atoms held, and +0.11 from the atoms' shifts, to which the vibration at 222 cm⁻¹ (45% Ni, 35% Sb and 12% Mg, by kinetic energy) gives +0.20. The harvesting figure e₃₁,f²/ε is up to 0.13 GPa, with the normal along (x, y, z) = (0.38, 0.84, 0.39), where the film's relative permittivity is 25.8.", "In size, the largest longitudinal d is 1.2 pC/N, along (x, y, z) = (0.58, 0.58, 0.58). The largest voltage coefficient g of a plate with electrodes on its faces, which is d over the free crystal's permittivity, both along its normal, is 5.4 mV m/N, along (x, y, z) = (0.58, 0.58, 0.57). The largest shear coefficient of any cut is 2.2 pC/N in size, with the field along a, and the shear in the plane normal to the field. The crystal isn't polar, so an equal pressure on all sides gives no polarisation.", "The remaining notes are on the crystal's structure and ground state.", "Without spin–orbit coupling, a narrow gap in r²SCAN of a compound of Sb, Te, Hg or Tl can be too wide as well as too narrow."]}, "run_times": {"this_property": ["r²SCAN DFPT Γ-point phonons, permittivity and Born charges with their ground state (12 atoms, 200 k-points, further k-points of its own for the field's response): 2.0 min on 16 vCPUs (AMD EPYC).", "r²SCAN single point with Berry-phase polarisation (12 atoms, 8×8×8 k-mesh): 53 s on 4 vCPUs (AMD EPYC).", "r²SCAN single point with Berry-phase polarisation, 4 runs (12 atoms, 8×8×8 k-mesh): 22 to 37 s each on 16 vCPUs (AMD EPYC), summing to 1.9 min.", "Together these used 65 vCPU-minutes."]}}